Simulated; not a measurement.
{"subject": "Diffusion of C along the Σ3 (112)[1-10] symmetric tilt boundary of Ta (bcc)", "series": ["Solutes and the host's own atoms diffusing along the Σ3 (112)[1-10] symmetric tilt boundary of Ta (bcc), in which the moving element changes", "Diffusion of C along grain boundaries of Ta (bcc), in which the boundary changes", "Diffusion of C along the Σ3 (112)[1-10] symmetric tilt boundary of metals, in which the host changes"], "method": "Plane-wave PAW r²SCAN, at a cutoff of 390 eV, with no spin–orbit coupling, zero-point energy, tunnelling or entropy. The periodic cell has 108 sites and one defect, 9.3 Å from its images. Its size is fixed, as are the atoms at its second boundary, 12.2 Å away. The perfect crystal's cell has 128 sites, and meshes that are about as dense. A learned potential proposed the defect's forms and the hops between them, some of several atoms at once, within about 4.5 Å of the boundary. An optimiser of ours then relaxed on r²SCAN's forces the forms that might be lowest, and the forms and saddles of the lowest routes, aiming at 0.03 eV/Å, on 5 k-points and with a Gaussian smearing of 0.25 eV. Those runs had no spin. Hops in which atoms pass from site to site in a ring round the cell were left out. Each relaxed hop was traced from end to end, in steps that move no atom by more than about 1 Å, so a short one may have no points but its ends and its top. No frequencies were calculated. Each energy is a single point on 30 k-points, with a search for lower electronic states, extrapolated from a smearing of 0.15 eV. There the program solves a few k-points and interpolates to the rest, and the search's trials take a coarser mesh. The other methods are such single points on r²SCAN's deciding structures, on 30 k-points, scaled to their own volume of Ta: PBEsol (390 eV, lengths × 0.9924) and RPBE (390 eV, lengths × 1.0104). Lengths, charges and moments are r²SCAN's. A route is a chain of hops that carries C on without end, at least partly along the named direction, and its migration barrier is its highest point over that defect's lowest form. Each activation energy counts from the lowest state in its own cell, so where the boundary binds the mover it can have a higher one than the crystal and still carry more. An activation energy adds the cost of forming that defect from the lowest state of C in the same cell, with the host's atoms taken from or given to the perfect crystal. C was made to travel only as an interstitial.", "known_errors": "In random cases without a gap, a second search, twice as hard and on another potential, changed the easiest direction's value by 0.03 eV on average (2% of the mean value), and by over 0.1 eV in 4 of 32, and the other direction's by 0.02 eV on average (1% of the mean value), and by over 0.1 eV in 3 of 32. In tests, mostly of metals' grain boundaries, a new search in a cell of about twice the area changed the easiest direction's value by 0.15 eV on average (8% of the mean value), and by over 0.1 eV in 7 of 12, and the other direction's by 0.13 eV on average (6% of the mean value), and by over 0.1 eV in 3 of 11. One ordered boundary or interface at 0 K isn't a real one, which is more disordered and has many routes.", "lab_check": "This sort missed its lab check, of activation energies in metals. Differences between guests in one metal were off by 0.41 eV, or 148% of their measured size. Differences between metals' self-diffusion were off by 0.50 eV, or 54% of their measured size. Most guests' measurements are of the triple product, which includes segregation, and were compared with the route's top over the guest in the perfect crystal. The median of three of our higher-energy boundaries stood for a polycrystal. Each was taken in its easiest direction, though a real polycrystal needs the harder ones too.", "clean_boundary": {"method": "r²SCAN", "crystal": "bcc", "sigma": 3, "disorientation_deg": 60.0, "energy_J_m2": 0.256, "excess_volume_A": 0.04, "work_of_separation_J_m2": 5.55, "roomiest_hole_radius_A": 1.9, "roomiest_hole_radius_in_the_bulk_A": 1.85, "repeat_in_coincidence_cells": 1, "found_by": "A search of 3,547 trials on interatomic potentials, ranked by the learned PET-MAD, varied the grains' slide, the boundary's number of atoms and its repeat, at the crystal's composition. r²SCAN relaxed the lowest candidates, and this is the lowest of those that ended soundly, or the simplest that ties with it."}, "doubts": ["Some of these results are doubtful; see the notes after them."], "in_the_perfect_crystal": [{"defect": "C on a site", "searched": {"PET-MAD": {"starts": 5, "forms": 1}, "r²SCAN": {"forms": 1}}, "forms": [{"form": "A", "C": {"neighbours_A": {"Ta": [2.14, 2.14, 2.14, 2.14, 2.18]}, "next_atom_beyond_those_A": 3.7, "Voronoi_volume_A3": 13.7, "from_the_nearest_Ta_site_A": 1.49, "Bader_charge_e": -1.83}, "over_the_lowest_form_eV": {"r²SCAN": 0.0}}], "lowest_form_over_the_lowest_state_of_C_here_eV": {"r²SCAN": 3.1, "PBEsol": 3.04, "RPBE": 2.84}}, {"defect": "C as an interstitial", "searched": {"PET-MAD": {"starts": 18, "forms": 1, "paths": 10}, "r²SCAN": {"forms": 1, "paths": 1}}, "forms": [{"form": "A", "C": {"neighbours_A": {"Ta": [2.05, 2.05, 2.22, 2.22, 2.22, 2.22]}, "next_atom_beyond_those_A": 3.7, "Voronoi_volume_A3": 10.1, "Bader_charge_e": -2.03}, "over_the_lowest_form_eV": {"r²SCAN": 0.0}}], "lowest_form_over_the_lowest_state_of_C_here_eV": {"r²SCAN": 0.0, "PBEsol": 0.0, "RPBE": 0.0}, "main_hops": [{"hop": 1, "between_forms": ["A", "A"], "atoms_that_move_A": [["C", 1.65]], "C_at_the_top": {"neighbours_A": {"Ta": [2.05, 2.05, 2.05, 2.05]}, "next_atom_beyond_those_A": 2.96, "Voronoi_volume_A3": 11.4, "Bader_charge_e": -1.79}, "top_over_its_two_ends_eV": {"r²SCAN": [1.58, 1.58]}, "top_over_the_lowest_form_eV": {"r²SCAN": 1.58}}], "lowest_route_in_any_direction": {"hops_in_a_repeat": 2, "repeat_A": 3.3, "highest_hop": 1, "migration_barrier_eV": {"r²SCAN": 1.58, "PBEsol": 1.61, "RPBE": 1.52}}}], "at_the_boundary": [{"defect": "C on a site", "searched": {"PET-MAD": {"starts": 15, "forms": 3}, "r²SCAN": {"forms": 1}}, "forms": [{"form": "A", "C": {"height_A": 2.62, "neighbours_A": {"Ta": [2.13, 2.15, 2.16, 2.16, 2.2]}, "next_atom_beyond_those_A": 3.63, "Voronoi_volume_A3": 13.7, "from_the_nearest_Ta_site_A": 1.39, "Bader_charge_e": -1.82}, "over_the_lowest_form_eV": {"r²SCAN": 0.0}}], "lowest_form_over_the_lowest_state_of_C_here_eV": {"r²SCAN": 3.26, "PBEsol": 3.22, "RPBE": 3.0}}, {"defect": "C as an interstitial", "searched": {"PET-MAD": {"starts": 56, "forms": 8, "paths": 517}, "r²SCAN": {"forms": 9, "paths": 14, "further_tops_looked_at": 26}}, "forms": [{"form": "A", "C": {"height_A": 0.66, "neighbours_A": {"Ta": [2.07, 2.1, 2.15, 2.17, 2.26, 2.26]}, "next_atom_beyond_those_A": 3.54, "Voronoi_volume_A3": 10.2, "Bader_charge_e": -2.03}, "over_the_lowest_form_eV": {"r²SCAN": 0.0}}, {"form": "B", "C": {"height_A": 1.34, "neighbours_A": {"Ta": [2.06, 2.07, 2.2, 2.22, 2.24, 2.24]}, "next_atom_beyond_those_A": 3.48, "Voronoi_volume_A3": 10.2, "Bader_charge_e": -2.02}, "over_the_lowest_form_eV": {"r²SCAN": 0.32}}, {"form": "C", "C": {"height_A": 2.69, "neighbours_A": {"Ta": [2.06, 2.08, 2.19, 2.22, 2.23, 2.23]}, "next_atom_beyond_those_A": 3.58, "Voronoi_volume_A3": 10.2, "Bader_charge_e": -2.03}, "over_the_lowest_form_eV": {"r²SCAN": 0.62}}], "lowest_form_over_the_lowest_state_of_C_here_eV": {"r²SCAN": 0.0, "PBEsol": 0.0, "RPBE": 0.0}, "main_hops": [{"hop": 1, "between_forms": ["A", "B"], "atoms_that_move_A": [["C", 1.6]], "C_at_the_top": {"height_A": 0.91, "neighbours_A": {"Ta": [2.08, 2.1, 2.11, 2.15]}, "next_atom_beyond_those_A": 2.58, "Voronoi_volume_A3": 11.3, "Bader_charge_e": -1.84}, "top_over_its_two_ends_eV": {"r²SCAN": [1.42, 1.11]}, "top_over_the_lowest_form_eV": {"r²SCAN": 1.42}}, {"hop": 2, "between_forms": ["C", "B"], "atoms_that_move_A": [["C", 1.84], ["Ta", 0.82]], "C_at_the_top": {"height_A": 2.06, "neighbours_A": {"Ta": [2.04, 2.06, 2.07, 2.08]}, "next_atom_beyond_those_A": 2.8, "Voronoi_volume_A3": 11.4, "Bader_charge_e": -1.78}, "top_over_its_two_ends_eV": {"r²SCAN": [1.45, 1.75]}, "top_over_the_lowest_form_eV": {"r²SCAN": 2.07}}, {"hop": 3, "between_forms": ["C", "C"], "atoms_that_move_A": [["C", 2.4]], "C_at_the_top": {"height_A": 2.25, "neighbours_A": {"Ta": [2.08, 2.08, 2.11, 2.12]}, "next_atom_beyond_those_A": 2.64, "Voronoi_volume_A3": 11.3, "Bader_charge_e": -1.82}, "top_over_its_two_ends_eV": {"r²SCAN": [1.46, 1.46]}, "top_over_the_lowest_form_eV": {"r²SCAN": 2.07}}, {"hop": 4, "between_forms": ["B", "C"], "atoms_that_move_A": [["C", 2.11], ["Ta", 0.95]], "C_at_the_top": {"height_A": 1.71, "neighbours_A": {"Ta": [2.04, 2.06, 2.07, 2.08]}, "next_atom_beyond_those_A": 2.89, "Voronoi_volume_A3": 11.5, "Bader_charge_e": -1.8}, "top_over_its_two_ends_eV": {"r²SCAN": [1.8, 1.5]}, "top_over_the_lowest_form_eV": {"r²SCAN": 2.11}}], "lowest_route_along_[1-10]": {"hops_in_a_repeat": 5, "repeat_A": {"[1-10]": 4.67, "[11-1]": 0.0}, "highest_hop": 3, "migration_barrier_eV": {"r²SCAN": 2.07, "PBEsol": 2.09, "RPBE": 2.01}}, "lowest_route_along_[11-1]": {"hops_in_a_repeat": 2, "repeat_A": {"[1-10]": 0.0, "[11-1]": 2.86}, "highest_hop": 4, "migration_barrier_eV": {"r²SCAN": 2.11, "PBEsol": 2.15, "RPBE": 2.02}}}], "result": {"in the perfect crystal": {"carried_in_r²SCAN_by": "C as an interstitial", "activation_energy_eV": {"r²SCAN": 1.58, "PBEsol": 1.61, "RPBE": 1.52}}, "along [1-10]": {"carried_in_r²SCAN_by": "C as an interstitial", "activation_energy_eV": {"r²SCAN": 2.07, "PBEsol": 2.09, "RPBE": 2.01}}, "along [11-1]": {"carried_in_r²SCAN_by": "C as an interstitial", "activation_energy_eV": {"r²SCAN": 2.11, "PBEsol": 2.15, "RPBE": 2.02}}, "segregation_energy_eV_negative_if_bound": {"r²SCAN": -0.49, "PBEsol": -0.52, "RPBE": -0.47}, "easiest_top_over_the_lowest_state_in_the_perfect_crystal_eV": {"r²SCAN": 1.58, "PBEsol": 1.57, "RPBE": 1.53}, "easiest_direction_less_the_perfect_crystal_eV": {"r²SCAN": 0.49, "PBEsol": 0.49, "RPBE": 0.49}, "agreement": "The methods agree on the sign. In r²SCAN, PBEsol and RPBE the activation energy is higher along the boundary. They span 0.00 eV, or 0% of the largest.", "with_the_segregation_energy_counted": {"about": "That difference plus the segregation energy is the change in the activation energy of the flux of C, while it's dilute and in equilibrium with the perfect crystal. A strongly bound one soon fills its sites, and then gains less.", "easiest_direction_less_the_perfect_crystal_eV": {"r²SCAN": 0.0, "PBEsol": -0.03, "RPBE": 0.02}, "agreement": "In r²SCAN, PBEsol and RPBE the difference is within 0.05 eV of zero."}, "log10_rates": {"about": "The common logarithm of (kT/h) exp(−E/kT), per second, with that activation energy as E. The prefactor is assumed, and entropies and correlation are left out, so it may be off by a few powers of ten.", "at_100_C": {"easiest direction": {"r²SCAN": -15.1, "PBEsol": -15.3, "RPBE": -14.3, "spread": 1.0}, "perfect crystal": {"r²SCAN": -8.4, "PBEsol": -8.9, "RPBE": -7.6, "spread": 1.3}}, "at_400_C": {"easiest direction": {"r²SCAN": -2.4, "PBEsol": -2.5, "RPBE": -1.9, "spread": 0.6}, "perfect crystal": {"r²SCAN": 1.3, "PBEsol": 1.1, "RPBE": 1.8, "spread": 0.7}}}}, "structures": {"of": "C as an interstitial, at the boundary, relaxed in r²SCAN", "cell_A": [[9.3474, 0.0, 0.0], [4.6737, 8.5862, 0.0], [0.0, 0.0, 24.359]], "boundary_at_z_A": 12.18, "symbols": "Ta Ta Ta Ta Ta Ta Ta Ta Ta Ta Ta Ta Ta Ta Ta Ta Ta Ta Ta Ta Ta Ta Ta Ta Ta Ta Ta Ta Ta Ta Ta Ta Ta Ta Ta Ta Ta Ta Ta Ta Ta Ta Ta Ta Ta Ta Ta Ta Ta Ta Ta Ta Ta Ta Ta Ta Ta Ta Ta Ta Ta Ta Ta Ta Ta Ta Ta Ta Ta Ta Ta Ta Ta Ta Ta Ta Ta Ta Ta Ta Ta Ta Ta Ta Ta Ta Ta Ta Ta Ta Ta Ta Ta Ta Ta Ta Ta Ta Ta Ta Ta Ta Ta Ta Ta Ta Ta Ta C", "lowest_form_A": [[1.17, 1.59, 0.67], [3.5, 0.16, 23.69], [5.84, 1.59, 0.67], [8.18, 0.16, 23.69], [5.84, 4.45, 0.67], [8.18, 3.02, 23.69], [5.84, 7.32, 0.67], [8.18, 5.88, 23.69], [10.52, 4.45, 0.67], [12.85, 3.02, 23.69], [10.52, 7.32, 0.67], [12.85, 5.88, 23.69], [3.51, 0.75, 2.07], [1.17, 2.68, 3.37], [3.51, 1.72, 4.71], [1.16, 0.78, 6.06], [3.51, 2.7, 7.41], [1.13, 1.75, 8.75], [3.51, 0.96, 9.87], [1.18, 2.74, 11.5], [3.51, 1.32, 12.89], [1.17, 2.1, 14.26], [3.51, 0.21, 15.58], [1.17, 1.17, 16.93], [3.51, 2.13, 18.27], [1.17, 0.23, 19.64], [3.5, 1.2, 20.98], [1.17, 2.15, 22.29], [8.18, 0.75, 2.06], [5.84, 2.68, 3.38], [8.18, 1.72, 4.72], [5.86, 0.78, 6.06], [8.19, 2.69, 7.43], [5.9, 1.75, 8.75], [8.19, 0.76, 10.1], [5.85, 2.74, 11.5], [8.18, 1.24, 12.84], [5.86, 2.1, 14.26], [8.19, 0.19, 15.59], [5.85, 1.17, 16.93], [8.18, 2.12, 18.28], [5.85, 0.23, 19.64], [8.18, 1.2, 20.98], [5.84, 2.15, 22.29], [8.18, 3.62, 2.07], [5.84, 5.54, 3.38], [8.18, 4.58, 4.72], [5.86, 3.65, 6.08], [8.19, 5.55, 7.42], [5.87, 4.6, 8.78], [8.19, 3.63, 10.11], [5.86, 5.58, 11.52], [8.19, 4.05, 12.88], [5.86, 4.96, 14.28], [8.19, 3.04, 15.59], [5.84, 4.03, 16.93], [8.18, 4.99, 18.3], [5.84, 3.09, 19.63], [8.18, 4.06, 20.98], [5.84, 5.02, 22.29], [8.18, 6.48, 2.07], [5.84, 8.4, 3.37], [8.18, 7.44, 4.71], [5.84, 6.5, 6.08], [8.19, 8.4, 7.36], [5.85, 7.45, 8.76], [8.19, 6.58, 10.13], [5.94, 8.44, 11.49], [8.18, 6.88, 13.08], [5.82, 7.83, 14.29], [8.19, 5.89, 15.67], [5.84, 6.89, 16.95], [8.18, 7.86, 18.29], [5.84, 5.96, 19.64], [8.18, 6.93, 20.99], [5.84, 7.88, 22.29], [12.85, 3.61, 2.07], [10.52, 5.54, 3.38], [12.86, 4.58, 4.74], [10.51, 3.64, 6.08], [12.86, 5.55, 7.45], [10.5, 4.6, 8.78], [12.86, 3.72, 10.1], [10.52, 5.58, 11.52], [12.86, 4.19, 12.87], [10.51, 4.96, 14.28], [12.86, 3.07, 15.56], [10.53, 4.03, 16.93], [12.86, 4.99, 18.29], [10.52, 3.09, 19.63], [12.85, 4.06, 20.98], [10.52, 5.02, 22.29], [12.85, 6.48, 2.07], [10.52, 8.4, 3.37], [12.86, 7.44, 4.73], [10.52, 6.5, 6.08], [12.86, 8.4, 7.43], [10.52, 7.45, 8.76], [12.86, 6.51, 10.11], [10.44, 8.44, 11.49], [12.86, 7.0, 12.86], [10.55, 7.83, 14.29], [12.86, 5.92, 15.59], [10.53, 6.89, 16.95], [12.86, 7.85, 18.29], [10.52, 5.96, 19.64], [12.85, 6.93, 20.99], [10.52, 7.88, 22.29], [8.19, 8.25, 11.52]], "top_of_the_easiest_route_A": [[1.17, 1.59, 0.67], [3.5, 0.16, 23.69], [5.84, 1.59, 0.67], [8.18, 0.16, 23.69], [5.84, 4.45, 0.67], [8.18, 3.02, 23.69], [5.84, 7.32, 0.67], [8.18, 5.88, 23.69], [10.52, 4.45, 0.67], [12.85, 3.02, 23.69], [10.52, 7.32, 0.67], [12.85, 5.88, 23.69], [3.51, 0.83, 2.06], [1.18, 2.78, 3.38], [3.52, 1.88, 4.73], [1.18, 0.98, 6.08], [3.56, 2.95, 7.44], [1.19, 2.04, 8.74], [3.47, 1.2, 10.14], [1.19, 2.66, 11.48], [3.44, 0.71, 12.9], [1.15, 1.73, 14.2], [3.48, -0.13, 15.57], [1.16, 0.89, 16.92], [3.49, 1.9, 18.28], [1.16, 0.06, 19.63], [3.5, 1.07, 20.98], [1.16, 2.07, 22.29], [8.18, 0.82, 2.07], [5.86, 2.78, 3.37], [8.2, 1.86, 4.72], [5.86, 0.96, 6.06], [8.2, 2.9, 7.42], [5.83, 1.96, 8.75], [8.17, 1.25, 10.15], [5.83, 2.64, 11.52], [8.15, 0.71, 12.89], [5.82, 1.7, 14.22], [8.16, -0.13, 15.58], [5.82, 0.88, 16.93], [8.17, 1.9, 18.27], [5.83, 0.06, 19.63], [8.17, 1.07, 20.98], [5.84, 2.07, 22.29], [8.19, 3.69, 2.07], [5.85, 5.65, 3.38], [8.21, 4.72, 4.72], [5.88, 3.81, 6.02], [8.23, 5.77, 7.41], [5.98, 4.77, 8.67], [8.2, 4.02, 10.18], [5.83, 5.41, 11.71], [8.18, 3.57, 12.94], [5.82, 4.55, 14.3], [8.18, 2.72, 15.58], [5.83, 3.74, 16.94], [8.17, 4.76, 18.29], [5.83, 2.92, 19.63], [8.17, 3.93, 20.99], [5.84, 4.93, 22.29], [8.19, 6.55, 2.07], [5.85, 8.51, 3.37], [8.2, 7.6, 4.7], [5.87, 6.69, 6.04], [8.22, 8.67, 7.39], [5.86, 7.79, 8.61], [8.15, 6.88, 10.15], [5.79, 8.32, 11.45], [8.15, 6.44, 12.93], [5.81, 7.45, 14.21], [8.16, 5.59, 15.6], [5.83, 6.61, 16.94], [8.16, 7.62, 18.28], [5.83, 5.78, 19.63], [8.17, 6.8, 20.99], [5.84, 7.79, 22.29], [12.86, 3.69, 2.07], [10.52, 5.64, 3.37], [12.87, 4.73, 4.74], [10.55, 3.84, 6.09], [12.88, 5.79, 7.43], [10.54, 4.87, 8.77], [12.91, 4.16, 10.15], [10.47, 5.54, 11.52], [12.83, 3.58, 12.92], [10.5, 4.58, 14.23], [12.83, 2.73, 15.58], [10.5, 3.75, 16.94], [12.84, 4.76, 18.29], [10.5, 2.92, 19.63], [12.84, 3.93, 20.99], [10.51, 4.93, 22.29], [12.86, 6.55, 2.07], [10.52, 8.5, 3.37], [12.86, 7.58, 4.72], [10.54, 6.68, 6.07], [12.83, 8.64, 7.42], [10.43, 7.72, 8.73], [12.65, 7.09, 10.26], [10.42, 8.43, 11.52], [12.79, 6.44, 12.98], [10.47, 7.45, 14.24], [12.82, 5.6, 15.61], [10.49, 6.61, 16.94], [12.84, 7.62, 18.28], [10.5, 5.78, 19.64], [12.84, 6.8, 20.98], [10.51, 7.79, 22.29], [5.19, 6.26, 9.93]]}, "notes_on_the_results": {"doubts": ["For C as an interstitial, at the boundary: at its highest point along [1-10] the two sides have sheared by 0.8 Å, which one defect couldn't do to a wide boundary, so that barrier may depend on the cell's width."]}, "run_times": ["search for forms and paths on the learned potential PET-MAD, 20 runs (108 to 129 atoms): 2 to 1,165 s each on 8 vCPUs (AMD EPYC, Intel Xeon).", "search for forms and paths on the learned potential PET-MAD (109 atoms): 1,022 s on 16 vCPUs (AMD EPYC).", "force constants on the learned potential PET-MAD, from which DFT's optimiser starts, 13 runs (108 to 109 atoms): 32 to 103 s each on 8 vCPUs (AMD EPYC, Intel Xeon).", "r²SCAN relaxations of forms, paths and saddles in the DFT code, 16 runs (108 to 109 atoms): 13 to 220 s each on one H100.", "r²SCAN single point, with a search for lower electronic states, in the DFT code, 13 runs (108 to 129 atoms): 45 to 63 s each on one H100.", "PBEsol stresses of the perfect crystal, for its lattice, in the DFT code (1 atoms): 38 s on 16 vCPUs (Intel Xeon).", "PBEsol single point, with a search for lower electronic states, in the DFT code, 10 runs (108 to 129 atoms): 17 to 29 s each on one H100.", "RPBE stresses of the perfect crystal, for its lattice, in the DFT code (1 atoms): 9 s on 16 vCPUs (Intel Xeon).", "RPBE single point, with a search for lower electronic states, in the DFT code, 10 runs (108 to 129 atoms): 17 to 38 s each on one H100.", "r²SCAN relaxations of forms, paths and saddles in the DFT code, 3 runs (128 to 129 atoms): 488 to 643 s each on 8 vCPUs (AMD EPYC 9755)."]}